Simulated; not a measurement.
{"formula": "Zr6AuIn", "space_group": "Pm-3", "property": "relaxed structure and formation energy", "method": {"name": "r²SCAN", "program": "our DFT code", "known_error": "On alloys and other crystals with few anions or none in our tests, it missed measured formation enthalpies by 0.05 eV per atom and volumes by 1.5% on average. Its competing phases and elements may have used one too. Put on one zero, their energies agreed within 0.13 meV per atom in nine of ten, but about one magnetic run in fifty ended in another state."}, "notes": ["A learned potential took the relaxation's first steps, and DFT finished it. No distortion of lower symmetry was looked for, except any that an order of spins or orbitals brings, so the crystal may be unstable against one.", "The values with spin–orbit coupling rest on a further run, with no atom moved. All the others leave it out. In our tests on six compounds, our DFT code and VASP differed by 0.01 eV per atom on average in the coupling's effect on the formation energy.", "The hull is built from a list of measured and predicted phases of these elements, in the same method. Most of those were relaxed by a learned potential and then loosely by DFT, which in a few left the potential's cell as it was.", "In our tests the cohesive energies of 22 transition metals missed by 0.4 eV per atom on average, and a compound carries its elements' errors in proportion.", "The states at the Fermi level are averaged over about 0.1 eV.", "The formation energy is relative to ω-Zr (lower in r²SCAN than its usual form), fcc Au and tetragonal In.", "Our list of phases has no other structure of this formula, so none was compared."], "structure": {"cell": {"a": 5.565}, "sites": [["Zr", "6f", 0.2454, 0, 0.5], ["Au", "1a", 0, 0, 0], ["In", "1b", 0.5, 0.5, 0.5]], "relaxed_in": "r²SCAN", "before_relaxation": {"source": "a calculated one from the Alexandria database", "space_group": "Pm-3", "cell": {"a": 5.58}, "sites": [["Zr", "6f", 0.2464, 0, 0.5], ["Au", "1a", 0, 0, 0], ["In", "1b", 0.5, 0.5, 0.5]]}}, "values": {"formation_energy_eV_per_atom": -0.335, "energy_above_hull_meV_per_atom": 1, "cohesive_energy_eV_per_atom": 5.33, "band_gap_eV": 0.0, "states_at_fermi_level_per_eV_per_atom": 0.89, "unenhanced_sommerfeld_coefficient_mJ_per_K2_per_mol_of_atoms": 2.1, "density_g_per_cm3": 8.28, "volume_Å3_per_atom": 21.55, "magnetic_order": "none", "formation_energy_with_spin_orbit_eV_per_atom": -0.352, "band_gap_with_spin_orbit_eV": 0.0, "states_at_fermi_level_with_spin_orbit_per_eV_per_atom": 0.89, "dimensions_of_bonding": 3, "is_polar": false, "nearest_neighbours_Å": {"Zr–Zr": 2.73, "Zr–Au": 3.1, "Zr–In": 3.12}, "neighbours": {"Zr": "10 Zr (1 at 2.73, 1 at 2.83 and 8 at 3.41 Å), 2 Au at 3.10 Å and 2 In at 3.12 Å", "Au": "12 Zr at 3.10 Å [icosahedron]", "In": "12 Zr at 3.12 Å [icosahedron]"}, "lowest_mixture_of_other_formulas": [{"formula": "Zr3Au", "space_group": "Pm-3n", "share_of_atoms": 0.5, "formation_energy_eV_per_atom": -0.375, "structure_is_from": "the Materials Project"}, {"formula": "Zr3In", "space_group": "Pm-3m", "share_of_atoms": 0.5, "formation_energy_eV_per_atom": -0.298, "structure_is_from": "the Materials Project"}], "energy_above_that_mixture_meV_per_atom": 1}, "notes_on_the_results": {"notes": ["The relaxed crystal is itself among the listed phases, one from Alexandria.", "No lower state came from starting with parallel or opposed spins."]}, "run_times": {"relaxation_and_ground_state": ["The learned potential PET-MAD, first guess at the structure, which DFT may not use (8 atoms): 8 s on 4 vCPUs (Intel Xeon).", "Our DFT code, r²SCAN single point, 11 runs (8 atoms): from 10 s (54 k-points, spin-polarised) to 39 s (250 k-points, spin-polarised, light settings) on 4 vCPUs (AMD EPYC), summing to 3.8 min.", "Our DFT code, r²SCAN single point, 6 runs (16 atoms, spin-polarised, light settings): from 13 s (5×5×5 k-mesh) to 46 s (128 k-points) on 16 vCPUs (AMD EPYC), summing to 2.6 min.", "Our DFT code, r²SCAN relaxation (8 atoms, 250 k-points, 5 steps): 19 s on 4 vCPUs (AMD EPYC).", "Our DFT code, r²SCAN single point with band energies (8 atoms, 250 k-points, bands at 98 k-points): 26 s on 4 vCPUs (AMD EPYC).", "Our DFT code, r²SCAN single point with density of states (8 atoms, 108 k-points, 864-point k-mesh for the density of states): 14 s on 4 vCPUs (AMD EPYC).", "Our DFT code, r²SCAN+SOC single point with density of states (8 atoms, 108 k-points, 864-point k-mesh for the density of states): 12 s on 16 vCPUs (AMD EPYC).", "Together these used 64 vCPU-minutes."]}}